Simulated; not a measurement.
{"formula": "Ta3PtN", "space_group": "P2_1/m", "property": "orbital make-up of the electronic states", "method": {"name": "r²SCAN, with Löwdin's projections of the states", "program": "our DFT code", "known_error": "In our tests on 61 crystals, our DFT code and VASP agreed within 0.05 eV on a centre and 1 point on a share nine times in ten, but another choice of orbitals often changes a share by 10 to 60% of itself, and typically moves a centre by 0.1 eV, or by 0.3 for an early metal's d and 0.7 for a metal's p."}, "notes": ["Our DFT code projects the states on free atoms' orbitals, made orthogonal by Löwdin's method, and our own script averages over energy, so counts and shares are approximate.", "A shell's centre is the mean energy of the middle 80% of its filled states, over all its element's atoms, and its marks are the means around their 10% and 90% points. Its count includes its share of the bonds, so a formally empty shell has one too.", "What a shell has below the lowest energy that is counted, as in the 2s bands of N, O and F, is left out, so its count can be short.", "Energies are from the Fermi level, and states are counted down to −12 eV. A shell may have gaps between its marks, so its centre is a mean and needn't be a level. Weight in a distant band can pull a mark far out, and the centre too.", "Densities of states are of both spins, and are converged to about 5%, except beside narrow peaks and in dips. Those at the Fermi level are averaged over about 0.1 eV, so beside a steep edge they take in its tail.", "The rest of the states lies in shells that aren't named, such as most elements' outer s, or in no orbital, as between the atoms. Most metals' empty p shells aren't projected on, so their neighbours' counts and shares take in part of that weight.", "These states are calculated without spin–orbit coupling, which would split Pt 5d and Ta 5d."], "structure": {"cell": {"a": 5.967, "b": 3.071, "c": 7.958, "beta": 90.52}, "sites": [["Ta", "2e", 0.1342, 0.25, 0.1305], ["Ta", "2e", 0.6387, 0.25, 0.1482], ["Ta", "2e", 0.6472, 0.25, 0.5955], ["Pt", "2e", 0.1166, 0.25, 0.6309], ["N", "2e", 0.6156, 0.25, 0.8688]], "relaxed_in": "r²SCAN", "starting_structure": "a calculated one from the Alexandria database"}, "values": {"filled_shells": {"Ta 5d": {"electrons_per_atom": 3.8, "centre_eV": -2.94, "lower_mark_eV": -6.9, "upper_mark_eV": -0.5}, "Pt 5d": {"electrons_per_atom": 8.8, "centre_eV": -4.14, "lower_mark_eV": -5.7, "upper_mark_eV": -1.7}, "N 2p": {"electrons_per_atom": 4.1, "centre_eV": -6.64, "lower_mark_eV": -8.1, "upper_mark_eV": -3.6}}, "states_at_the_fermi_level_per_eV_per_atom": 0.54, "mean_states_per_eV_per_atom_in_ranges_from_the_fermi_level": {"−1.5 to 0 eV": 0.65, "−0.3 to 0 eV": 0.61, "0 to 0.3 eV": 0.5, "0 to 1.5 eV": 0.5}, "shares_at_the_fermi_level_percent": {"Ta 5d": 77, "Pt 5d": 9, "N 2p": 3, "the rest": 10}, "states_at_the_fermi_level_per_eV_per_atom_of_its_element": {"Ta 5d": 0.7, "Pt 5d": 0.25, "N 2p": 0.093}}, "ground_state": {"method": "r²SCAN", "program": "our DFT code", "energy_above_hull_meV_per_atom": 96, "magnetic_order": "none"}, "notes_on_the_results": {"notes": ["Within 1.5 eV of the Fermi level the density of states, per eV and atom and averaged over about 0.1 eV, is highest (0.92) at the lower end of that range. Within 1.5 eV of the Fermi level it is lowest (0.45) at +1.35 eV."]}, "run_times": {"this_property": ["Our DFT code, r²SCAN single point with density of states (10 atoms, 360 k-points, 2,079-point k-mesh for the density of states): 60 s on 16 vCPUs (Intel Xeon)."]}}